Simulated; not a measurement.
{"formula": "C3H5N5O2", "space_group": "C2/c", "property": "spin–orbit splittings at the band edges", "method": {"name": "r²SCAN with spin–orbit coupling", "program": "dft", "known_error": "In our tests on 11 semiconductors with no atom heavier than tellurium, r²SCAN's split-off energies were typically 5% under the measured ones (in Carrier and Wei, arXiv:cond-mat/0403409), while its gaps are usually too narrow, and its spin splittings have had only one test against measurement (Sakano et al., arXiv:1205.3005)."}, "notes": ["The bands, and so the gap, were made self-consistent with spin–orbit coupling, with no atom moved.", "The crystal has an inversion, which with time reversal keeps every level twofold, so no band's spins are split.", "Coordinates of k are in the reciprocal axes of the conventional cell.", "The remaining notes are on the crystal's structure and ground state.", "In a crystal of molecules, the gap in r²SCAN+rVV10 was typically 35 to 45% narrower than by G₀W₀ in our tests."], "values": {"r²SCAN_gap_without_the_coupling_eV": 3.53, "r²SCAN_gap_with_the_coupling_eV": 3.53, "valence_top_at": "near k = (0.61, 0.11, 0.03)", "conduction_bottom_at": "zone-boundary point k = (1, 0, 0)", "valence_spin_splitting_meV": 0, "valence_spin_splitting_coefficient_α_eV_Å": 0, "conduction_spin_splitting_meV": 0, "conduction_spin_splitting_coefficient_α_eV_Å": 0}, "structure": {"cell": {"a": 18.918, "b": 3.853, "c": 15.124, "beta": 92.86}, "sites": [["C", "8f", 0.0833, 0.2275, 0.445], ["C", "8f", 0.1461, 0.2106, 0.7212], ["C", "8f", 0.1839, 0.3383, 0.6413], ["H", "8f", 0.0146, 0.3907, 0.0957], ["H", "8f", 0.0297, 0.1383, 0.3296], ["H", "8f", 0.1596, 0.1949, 0.8488], ["H", "8f", 0.1883, 0.3802, 0.1434], ["H", "8f", 0.2373, 0.2309, 0.6437], ["O", "8f", 0.0945, 0.0228, 0.7168], ["O", "8f", 0.1791, 0.3218, 0.7943], ["N", "8f", 0.0316, 0.2923, 0.3837], ["N", "8f", 0.0887, 0.3668, 0.5262], ["N", "8f", 0.1403, 0.0222, 0.4311], ["N", "8f", 0.1503, 0.2367, 0.5579], ["N", "8f", 0.1819, 0.0341, 0.5033]], "relaxed_in": "r²SCAN+rVV10", "starting_structure": "a measured one from the Crystallography Open Database"}, "ground_state": {"method": "r²SCAN+rVV10", "program": "dft", "energy_above_hull_meV_per_atom": 235, "magnetic_order": "none"}, "notes_on_the_results": {"notes": ["Without the coupling, neither edge is a threefold level that lies clear of the other bands, so no split-off energy is given.", "The remaining notes are on the crystal's structure and ground state.", "Its volume ends 9% smaller and its cell's b ends 13% shorter than in the measured structure from which it began. The calculation leaves out thermal and zero-point expansion."]}, "run_times": {"this_property": ["r²SCAN single point, 2 runs (60 atoms): 8 s (20 k-points) and 19 s (80 k-points) on 16 vCPUs (Intel Xeon).", "r²SCAN single point with band energies, 3 runs (60 atoms, 20 k-points): from 19 s (bands at 15 k-points) to 63 s (bands at 75 k-points) on 16 vCPUs (Intel Xeon), summing to 1.8 min.", "r²SCAN+SOC single point with band energies (60 atoms, 20 k-points, with a search for the band edges over many further k-points): 17 s on 16 vCPUs (AMD EPYC).", "Together these used 40 vCPU-minutes."]}}